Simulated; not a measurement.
{"series": "Crystals in Fd-3m with 4 Pd and 2 X in the primitive cell: Hall coefficients", "what_changes": "the element X, and at times its site or the structure's type", "about": "These values are gathered from the members' own records, and the series may have further members that aren't given here. A pair of members is compared in the methods that have both. The methods disagree on it if two put it in opposite orders, each by more than any stated margin, and it's otherwise too close to tell if one is within that margin. Signs are counted likewise. A percentage is null where the mean size is within the margin. Agreement between methods doesn't show that they're right.", "quantities": [{"quantity": "the mean weak-field Hall coefficient at 295 K, for equal mean free paths, in 1e-10 m³/C", "methods_and_checks": ["Plane-wave PAW DFT, on perfect crystals at zero pressure, some of which may really be disordered, or stable only at another pressure or temperature. The main method is r²SCAN. Every method takes the main one's 0 K lattice. The transport is semiclassical, and the scattering isn't calculated: all states are assumed to have equal paths. The mean is a third of the Hall tensor's trace, and is negative for electrons. Our Hall coefficients missed their lab check, which was fixed beforehand for equal paths. In 15 nonmagnetic compounds at room temperature, two of them silicides and none an aluminide, the main method's differed from the measured ones by a median 59%, with one sign wrong, and 5 of 14 elements' signs were wrong too. For equal times the compounds' differed by 57%, with no sign wrong. With the phonons' own scattering they differed by 39%, with no sign wrong, in the 14 that gave a value. Most of the measurements are of films or were read off figures, and three doubtful ones were left out. Other studies of three of our worst misses, which we looked for only afterwards, differ from those used by up to tenfold and lie nearer to ours, so these figures may overstate our errors up to twofold."], "members": [{"member": "CaPd2 (Fd-3m)", "note": "In r²SCAN its bands' parts of the mean Hall coefficient for equal paths nearly cancel, so unequal scattering could change even its sign.", "r²SCAN": -1.03, "PBEsol": -0.354, "LAK": -3.01, "HSE06": -10.1, "r²SCAN with spin–orbit coupling": -1.24}, {"member": "SrPd2 (Fd-3m)", "note": "The mean Hall coefficient's sign depends on the scattering: r²SCAN's for equal paths is the opposite of that for equal times, and so may be wrong.", "r²SCAN": -17.0, "PBEsol": -4.89, "LAK": -15.2, "HSE06": -16.4, "r²SCAN with spin–orbit coupling": -17.1}, {"member": "BaPd2 (Fd-3m)", "note": "The mean Hall coefficient's sign depends on the scattering: r²SCAN's for equal paths is the opposite of that for equal times, and so may be wrong.", "r²SCAN": -35.2, "PBEsol": -35.6, "LAK": -28.4, "HSE06": -36.9, "r²SCAN with spin–orbit coupling": -35.6}], "agreement": {"margin": 0.05, "all methods": {"on_each_member's_sign": {"agree": 3, "disagree": 0}, "on_each_pair's_order": {"agree": 3, "disagree": 0}}, "PBEsol against r²SCAN": {"on_each_member's_sign": {"agree": 3, "disagree": 0}, "on_each_pair's_order": {"agree": 3, "disagree": 0}, "mean_difference": 4.13, "mean_absolute_difference_as_percent_of_the_mean_size": 24.8, "mean_absolute_difference_in_changes_between_members_as_percent_of_their_mean_size": 36.6}, "LAK against r²SCAN": {"on_each_member's_sign": {"agree": 3, "disagree": 0}, "on_each_pair's_order": {"agree": 3, "disagree": 0}, "mean_difference": 2.21, "mean_absolute_difference_as_percent_of_the_mean_size": 19.9, "mean_absolute_difference_in_changes_between_members_as_percent_of_their_mean_size": 25.7}, "HSE06 against r²SCAN": {"on_each_member's_sign": {"agree": 3, "disagree": 0}, "on_each_pair's_order": {"agree": 3, "disagree": 0}, "mean_difference": -3.39, "mean_absolute_difference_as_percent_of_the_mean_size": 21.4, "mean_absolute_difference_in_changes_between_members_as_percent_of_their_mean_size": 28.3}, "r²SCAN with spin–orbit coupling against r²SCAN": {"on_each_member's_sign": {"agree": 3, "disagree": 0}, "on_each_pair's_order": {"agree": 3, "disagree": 0}, "mean_difference": -0.237, "mean_absolute_difference_as_percent_of_the_mean_size": 1.3, "mean_absolute_difference_in_changes_between_members_as_percent_of_their_mean_size": 0.9}}}, {"quantity": "the mean weak-field Hall coefficient at 295 K, for equal relaxation times, in 1e-10 m³/C", "methods_and_checks": ["Plane-wave PAW DFT, on perfect crystals at zero pressure, some of which may really be disordered, or stable only at another pressure or temperature. The main method is r²SCAN. Every method takes the main one's 0 K lattice. The transport is semiclassical, and the scattering isn't calculated: all states are assumed to have equal times. The mean is a third of the Hall tensor's trace, and is negative for electrons. Our Hall coefficients missed their lab check, which was fixed beforehand for equal paths. In 15 nonmagnetic compounds at room temperature, two of them silicides and none an aluminide, the main method's differed from the measured ones by a median 59%, with one sign wrong, and 5 of 14 elements' signs were wrong too. For equal times the compounds' differed by 57%, with no sign wrong. With the phonons' own scattering they differed by 39%, with no sign wrong, in the 14 that gave a value. Most of the measurements are of films or were read off figures, and three doubtful ones were left out. Other studies of three of our worst misses, which we looked for only afterwards, differ from those used by up to tenfold and lie nearer to ours, so these figures may overstate our errors up to twofold."], "members": [{"member": "CaPd2 (Fd-3m)", "note": "In r²SCAN its bands' parts of the mean Hall coefficient for equal paths nearly cancel, so unequal scattering could change even its sign.", "r²SCAN": -0.385, "PBEsol": 0.351, "LAK": -1.09, "HSE06": -1.79, "r²SCAN with spin–orbit coupling": -0.42}, {"member": "SrPd2 (Fd-3m)", "note": "The mean Hall coefficient's sign depends on the scattering: r²SCAN's for equal paths is the opposite of that for equal times, and so may be wrong.", "r²SCAN": 0.351, "PBEsol": 0.0, "LAK": 1.23, "HSE06": 1.4, "r²SCAN with spin–orbit coupling": 0.343}, {"member": "BaPd2 (Fd-3m)", "note": "The mean Hall coefficient's sign depends on the scattering: r²SCAN's for equal paths is the opposite of that for equal times, and so may be wrong.", "r²SCAN": 15.7, "PBEsol": 8.2, "LAK": 18.8, "HSE06": 13.8, "r²SCAN with spin–orbit coupling": 16.0}], "agreement": {"margin": 0.05, "all methods": {"on_each_member's_sign": {"agree": 1, "disagree": 1, "too_close_to_tell": 1}, "on_each_pair's_order": {"agree": 2, "disagree": 1}}, "PBEsol against r²SCAN": {"on_each_member's_sign": {"agree": 1, "disagree": 1, "too_close_to_tell": 1}, "on_each_pair's_order": {"agree": 2, "disagree": 1}, "mean_difference": -2.37, "mean_absolute_difference_as_percent_of_the_mean_size": 52.2, "mean_absolute_difference_in_changes_between_members_as_percent_of_their_mean_size": 51.2}, "LAK against r²SCAN": {"on_each_member's_sign": {"agree": 3, "disagree": 0}, "on_each_pair's_order": {"agree": 3, "disagree": 0}, "mean_difference": 1.09, "mean_absolute_difference_as_percent_of_the_mean_size": 28.5, "mean_absolute_difference_in_changes_between_members_as_percent_of_their_mean_size": 23.7}, "HSE06 against r²SCAN": {"on_each_member's_sign": {"agree": 3, "disagree": 0}, "on_each_pair's_order": {"agree": 3, "disagree": 0}, "mean_difference": -0.752, "mean_absolute_difference_as_percent_of_the_mean_size": 26.5, "mean_absolute_difference_in_changes_between_members_as_percent_of_their_mean_size": 18.3}, "r²SCAN with spin–orbit coupling against r²SCAN": {"on_each_member's_sign": {"agree": 3, "disagree": 0}, "on_each_pair's_order": {"agree": 3, "disagree": 0}, "mean_difference": 0.0857, "mean_absolute_difference_as_percent_of_the_mean_size": 2.1, "mean_absolute_difference_in_changes_between_members_as_percent_of_their_mean_size": 2.1}}}, {"quantity": "the transverse magnetoresistance at 295 K, in 10 T and for a path of 10 nm, in %", "methods_and_checks": ["Plane-wave PAW DFT, on perfect crystals at zero pressure, some of which may really be disordered, or stable only at another pressure or temperature. The main method is r²SCAN. Every method takes the main one's 0 K lattice. The transport is semiclassical, and the scattering isn't calculated: all states are assumed to have equal paths. It's a mean over three axes at right angles, and has no lab check."], "members": [{"member": "CaPd2 (Fd-3m)", "r²SCAN": 2.4, "PBEsol": 2.3, "LAK": 2.2, "HSE06": 1.3, "r²SCAN with spin–orbit coupling": 2.3}, {"member": "SrPd2 (Fd-3m)", "r²SCAN": 1.3, "PBEsol": 2.4, "LAK": 1.3, "HSE06": 1.2, "r²SCAN with spin–orbit coupling": 1.3}, {"member": "BaPd2 (Fd-3m)", "r²SCAN": 2.4, "PBEsol": 2.1, "LAK": 2.7, "HSE06": 2.2, "r²SCAN with spin–orbit coupling": 2.4}], "agreement": {"margin": 0.01, "all methods": {"on_each_member's_sign": {"agree": 3, "disagree": 0}, "on_each_pair's_order": {"agree": 0, "disagree": 3}}, "PBEsol against r²SCAN": {"on_each_member's_sign": {"agree": 3, "disagree": 0}, "on_each_pair's_order": {"agree": 0, "disagree": 2, "too_close_to_tell": 1}, "mean_difference": 0.233, "mean_absolute_difference_as_percent_of_the_mean_size": 24.6, "mean_absolute_difference_in_changes_between_members_as_percent_of_their_mean_size": 127.3}, "LAK against r²SCAN": {"on_each_member's_sign": {"agree": 3, "disagree": 0}, "on_each_pair's_order": {"agree": 2, "disagree": 0, "too_close_to_tell": 1}, "mean_difference": 0.0333, "mean_absolute_difference_as_percent_of_the_mean_size": 8.2, "mean_absolute_difference_in_changes_between_members_as_percent_of_their_mean_size": 45.5}, "HSE06 against r²SCAN": {"on_each_member's_sign": {"agree": 3, "disagree": 0}, "on_each_pair's_order": {"agree": 2, "disagree": 0, "too_close_to_tell": 1}, "mean_difference": -0.467, "mean_absolute_difference_as_percent_of_the_mean_size": 23.0, "mean_absolute_difference_in_changes_between_members_as_percent_of_their_mean_size": 90.9}, "r²SCAN with spin–orbit coupling against r²SCAN": {"on_each_member's_sign": {"agree": 3, "disagree": 0}, "on_each_pair's_order": {"agree": 2, "disagree": 0, "too_close_to_tell": 1}, "mean_difference": -0.0333, "mean_absolute_difference_as_percent_of_the_mean_size": 1.6, "mean_absolute_difference_in_changes_between_members_as_percent_of_their_mean_size": 9.1}}}]}